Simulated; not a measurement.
{"formula": "LiLa2AsO6", "space_group": "C2/m", "property": "effective masses", "method": {"name": "r²SCAN without spin–orbit coupling or phonons, as the bare bands' conductivity masses, averaged over each edge's carriers at 300 K", "program": "The DFT code and BoltzTraP2 26.3.1", "known_error": "In our tests against HSE06 with spin–orbit coupling, r²SCAN's mean masses were 8% off for the electrons of 12 semiconductors and 13% off for the holes of nine, which were mostly too light."}, "notes": ["A carrier's mass is the harmonic mean over directions.", "The distance to the next band is the least at one k-point, among the states within 0.1 eV of the edge.", "Coordinates of k are in the reciprocal axes of the conventional cell.", "The remaining notes are on the crystal's structure and ground state.", "The gap in r²SCAN is typically 20 to 30% too narrow, by our tests."], "values": {"electron_mass_mₑ": 0.82, "electron_masses_by_direction_mₑ": {"along b": 0.76, "at 7° from the normal to the bc plane": 0.77, "at 7° from c": 0.94}, "electron_density_of_states_mass_mₑ": 0.79, "effective_density_of_conduction_states_at_300_K_per_cm3": 1.8e+19, "conduction_bottom_at": "Γ", "distance_to_the_next_conduction_band_eV": 0.29, "hole_mass_mₑ": 1.9, "hole_masses_by_direction_mₑ": {"at 11° from a": 1.4, "along b": 1.7, "at 11° from the normal to the ab plane": 3.7}, "hole_density_of_states_mass_mₑ": 3.9, "effective_density_of_valence_states_at_300_K_per_cm3": 1.9e+20, "valence_top_at": "zone-boundary point k = (0, 0, 0.5)", "distance_to_the_next_valence_band_eV": 0.18}, "structure": {"cell": {"a": 9.417, "b": 5.419, "c": 5.487, "beta": 125.41}, "sites": [["Li", "2a", 0, 0, 0], ["La", "4i", 0.2501, 0, 0.7477], ["As", "2d", 0, 0.5, 0.5], ["O", "4i", 0.2648, 0, 0.2065], ["O", "8j", 0.0307, 0.2623, 0.2972]], "relaxed_in": "r²SCAN", "starting_structure": "a calculated one from the Alexandria database"}, "ground_state": {"method": "r²SCAN", "program": "dft", "energy_above_hull_meV_per_atom": 2, "magnetic_order": "none"}, "notes_on_the_results": {"notes": ["The remaining notes are on the crystal's structure and ground state.", "The crystal's relaxation began in space group P2_1/c with 20 atoms in the primitive cell, and ended within 0.03 Å of the higher symmetry of space group C2/m."]}, "run_times": {"this_property": ["r²SCAN single point with band energies (10 atoms, 72 k-points, bands at 150 k-points): 17 s on 4 vCPUs (Intel Xeon).", "r²SCAN single point with band energies, 4 runs (10 atoms, 72 k-points): from 7 s (bands at 320 k-points) to 10 s (bands at 259 k-points) on 16 vCPUs, summing to 34 s.", "BoltzTraP2, band interpolation and Boltzmann transport (10 atoms, 7 bands, 670 irreducible k-points): 13 s on 4 vCPUs (AMD EPYC).", "Together these used 11 vCPU-minutes."]}}